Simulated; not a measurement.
{"formula": "C10H6Cd2Cl4CuN4O4", "space_group": "C2/c", "property": "effective masses", "method": {"name": "r²SCAN+rVV10 without spin–orbit coupling or phonons, as the bare bands' conductivity masses, averaged over each edge's carriers at 300 K", "program": "The DFT code and BoltzTraP2 26.3.1"}, "notes": ["A carrier's mass is the harmonic mean over directions.", "The distance to the next band is the least at one k-point, among the states within 0.1 eV of the edge.", "The moments are held in their order, which a real crystal may have lost at 300 K. Another order, even of nearly the same energy, can halve or double a heavy mass.", "Values are capped at 50 mₑ. A heavier mass is only rough, and the interpolation's noise can make it far too light.", "Coordinates of k are in the reciprocal axes of the conventional cell.", "The remaining notes are on the crystal's structure and ground state.", "r²SCAN binds monovalent Cu in oxides too weakly against divalent Cu and the metal, by about 0.1 eV for each Cu atom in our test against measurement. So it makes Cu₂O unstable against CuO and Cu, though the real one is stable. r²SCAN binds monovalent Cu in halides too weakly against divalent Cu and the metal, by 0.3 to 0.5 eV for each Cu atom in our tests against measurement. So it makes the real CuCl, CuBr and CuI unstable, and halides with less Cu too stable.", "Without a U, the gap in r²SCAN+rVV10 of a compound with moments on an open d shell can be several times too narrow.", "r²SCAN+rVV10 can choose the wrong magnetic order, or give one to a crystal that really has none."], "caution": "Some of these results are doubtful; see the notes after them.", "values": {"electron_mass_mₑ": "over 50", "electron_masses_by_direction_mₑ": {"along a": "over 50", "along b": "over 50", "normal to the ab plane": "over 50"}, "electron_density_of_states_mass_mₑ": 18, "effective_density_of_conduction_states_at_300_K_per_cm3": 2e+21, "conduction_bottom_at": "zone-boundary point k = (0.5, 0.5, 0)", "distance_to_the_next_conduction_band_of_its_spin_eV": 0.21, "hole_mass_mₑ": 1.5, "hole_masses_by_direction_mₑ": {"along a": 0.71, "along b": 1.9, "normal to the ab plane": "over 50"}, "hole_density_of_states_mass_mₑ": 4.7, "effective_density_of_valence_states_at_300_K_per_cm3": 2.6e+20, "valence_top_at": "zone-boundary point k = (0.5, 0.5, −0.5)", "distance_to_the_next_valence_band_of_its_spin_eV": 0.28}, "structure": {"cell": {"a": 14.924, "b": 9.042, "c": 13.429, "beta": 101.28}, "sites": [["Cu", "4c", 0.25, 0.25, 0], ["Cd", "8f", 0.0544, 0.087, 0.6344], ["C", "8f", 0.1077, 0.3367, 0.467], ["C", "8f", 0.1429, 0.4704, 0.4396], ["C", "8f", 0.1775, 0.3733, 0.6329], ["C", "8f", 0.2123, 0.4942, 0.1063], ["C", "8f", 0.2296, 0.1061, 0.8188], ["O", "8f", 0.203, 0.0622, 0.7301], ["O", "8f", 0.213, 0.2315, 0.8535], ["N", "8f", 0.1246, 0.2897, 0.5631], ["N", "8f", 0.194, 0.4461, 0.0102], ["H", "8f", 0.065, 0.2676, 0.4108], ["H", "8f", 0.1289, 0.488, 0.8625], ["H", "8f", 0.1912, 0.3363, 0.7112], ["Cl", "4e", 0, 0.1095, 0.25], ["Cl", "4e", 0, 0.7119, 0.25], ["Cl", "8f", 0.0909, 0.1171, 0.0116]], "relaxed_in": "r²SCAN+rVV10", "starting_structure": "a measured one from the Crystallography Open Database"}, "ground_state": {"method": "r²SCAN+rVV10", "program": "dft", "energy_above_hull_meV_per_atom": 202, "magnetic_order": "antiferromagnetic", "kind_of_order_is_decided_in_this_method": false}, "notes_on_the_results": {"notes": ["The conduction band comes within 0.02 eV of its bottom at the zone-boundary point k = (0.5, 0.5, −0.5) too.", "Electrons, whose edge lies at the zone-boundary point k = (0.5, 0.5, 0): 1600 mₑ along a, 3100 along b and 9100 normal to the ab plane, with a harmonic mean of 2900. Their band comes within 0.02 eV of that edge at the zone-boundary point k = (0.5, 0.5, −0.5), where the gap counts as direct. Their density-of-states mass, with all bands and valleys, is 18.4 mₑ. At the edge's own wavevector, the next band of its spin lies 0.26 eV higher. Among the states within 0.1 eV of the edge, that vertical distance falls to about 0.21 eV.", "The valence band comes within 0.02 eV of its top at the zone-boundary point k = (0.5, 0.5, −0.5) too.", "Holes, whose edge lies at the zone-boundary point k = (0.5, 0.5, −0.5): 0.71 mₑ along a, 1.86 along b and 4600 normal to the ab plane, with a harmonic mean of 1.55. Their band comes within 0.02 eV of that edge at the zone-boundary point k = (0.5, 0.5, −0.5), where the gap counts as direct. Their density-of-states mass, with all bands and valleys, is 4.70 mₑ. At the edge's own wavevector, the next band of its spin lies 0.39 eV lower. Among the states within 0.1 eV of the edge, that vertical distance falls to about 0.28 eV.", "The gap of these bands, 1.56 eV, is well under HSE06's, 3.27, but HSE06 can overstate the gaps of such compounds, so either may be the nearer.", "The remaining notes are on the crystal's structure and ground state.", "The magnetic order is undecided, since the lowest states are too close to rank with confidence. The spins lie 8.1 Å or more apart and hardly couple, so they would be paramagnetic at all but the lowest temperatures."], "on_the_method": {"known_error": "We have no test on magnets or on bands as narrow as its electrons', whose masses depend strongly on the functional, and whose real carriers often hop as small polarons."}}, "run_times": {"this_property": ["r²SCAN+rVV10 single point with band energies, 6 runs (62 atoms, 48 k-points, spin-polarised): from 39 s (bands at 1 k-point) to 3.5 min (bands at 320 k-points) on 16 vCPUs (AMD EPYC), summing to 14 min.", "BoltzTraP2, band interpolation and Boltzmann transport (62 atoms, 16 bands, 534 irreducible k-points): 5 s on 4 vCPUs (AMD EPYC).", "Together these used 3.7 vCPU-hours."]}}